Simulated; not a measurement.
{"formula": "NiRu2Ga3", "space_group": "Cmmm", "property": "optical response and colour of a metal", "method": {"name": "r²SCAN", "program": "dft", "known_error": "In our tests on 21 metals, its reflectance near 633 nm missed the measured one by 4 percentage points in the median, but by 19 to 28 in copper, TiN and AuAl₂, and in an earlier test by 38 in VN."}, "notes": ["The spectrum is that of independent particles, without local fields or spin–orbit coupling. The free electrons' damping isn't calculated, but taken as 0.1 eV. The transitions between bands are smeared by 0.1 eV, and their lifetimes, which would smooth peaks and dips, are left out.", "A reflectance is a flat surface's at normal incidence, and the colour is that of its mirror reflection in daylight. They and ε are means over polarisations. The film is free-standing and has that mean ε, and the sunlight is AM1.5G. The sphere is far smaller than the wavelength, and a value for a range is a mean over photon energy.", "The lowest plasmon is taken as the first energy at which ε₁ rises through zero with an ε₂ under 2, or under 5 if that zero is sharp. The strongest peak of energy loss can lie far higher. Over 8 eV ε₁ often grazes zero, so the plasmon can be many eV wide, and another zero could have counted. Its energy hasn't been tested against measurement."], "values": {"unscreened_plasma_energy_of_free_electrons_eV": 4.78, "least_unscreened_plasma_energy_over_polarisations_eV": 4.06, "polarisation_of_plasmon_and_onset": "along a", "lowest_plasmon_eV": 19.82, "interband_onset_eV": null, "reflectance_percent": {"450 nm": 47, "550 nm": 49, "633 nm": 50, "650 nm": 50}, "permittivity_at_633_nm": {"ε1": 2.2, "ε2": 18}, "interband_ε2": {"0.5 eV": 18, "0.75 eV": 21, "1 eV": 20, "1.25 eV": 21, "1.5 eV": 23, "2 eV": 17, "3 eV": 12, "5 eV": 5.9}, "colour_CIELAB": {"L*": 75, "a*": 0, "b*": 2, "C*": 3}, "sunlight_absorbed_by_an_opaque_piece_percent": 46, "daylight_through_a_10_nm_film_percent": 27, "width_of_hyperbolic_range_eV": 0.0, "absorption_of_a_small_sphere_in_water_um2_per_um3": {"400 to 700 nm": 16, "700 to 1350 nm": 6.2}, "mean_interband_ε2_from_800_to_2500_nm": 21}, "structure": {"cell": {"a": 4.108, "b": 12.458, "c": 3.056}, "sites": [["Ni", "2a", 0, 0, 0], ["Ru", "4i", 0, 0.3406, 0], ["Ga", "2c", 0.5, 0, 0.5], ["Ga", "4j", 0, 0.1675, 0.5]], "relaxed_in": "r²SCAN", "starting_structure": "a guess, made by putting other elements into another crystal's structure, and relaxing or resizing it with learned potentials"}, "ground_state": {"method": "r²SCAN", "program": "dft", "energy_above_hull_meV_per_atom": 0, "magnetic_order": "none"}, "notes_on_the_results": {"notes": ["The free electrons' plasma energy is 4.78 eV (5.3 along a, 4.9 along b and 4.1 along c). The plasmon is given for light polarised along a, where the crystal conducts best. That polarisation's ε₁ first rises through zero at 1.32 eV, but with an ε₂ of 18 that is too damped to count as a plasmon. The lowest zero that is sharp, or has little loss, is the plasmon at 19.82 eV.", "Up to 8 eV, the mean ε₂ of the transitions between bands has local peaks of 23 at 1.4 eV and 13 at 7.3 eV. For light polarised along a, the ε₂ of the transitions between bands is already over 1 at 0.3 eV, the lowest energy that is looked at, so no onset is given. A clear window, in which it stays under 1 just above the plasmon, is looked for only where the plasmon lies under 5 eV.", "At 633 nm, depending on the polarisation, it reflects 50% along a, 47% along b and 52% along c, a contrast of 5 points.", "Between 0.5 and 5 eV, a small sphere of it in water absorbs with its most prominent peak at 4.40 eV, where its cross-section for each volume is 43 μm² per μm³ and ε is 1.4 + 7.0i for the polarisation that absorbs most. The sphere's plasmon needs ε₁ near −3.5 and a small ε₂.", "From 2.32 eV to 3.52 eV, ε₁ is negative for one polarisation and positive for another, and that is the widest of several such stretches. But to count as hyperbolic it has to be larger in size than ε₂ in both, and no such range is 0.05 eV wide. Within that stretch it comes nearest at 3.17 eV, where ε is 2.1 + 10i along a, 1.7 + 11i along b and −2.5 + 12i along c."]}, "run_times": {"this_property": ["r²SCAN single point with independent-particle optics (6 atoms, 756 k-points, 41 empty bands, k·p interpolation between the k-points): 11 min on 4 vCPUs (AMD EPYC)."]}}